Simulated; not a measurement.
{"formula": "CaInF5", "space_group": "C2/c", "property": "Seebeck coefficient against doping and temperature", "of": {"carriers": "holes"}, "method": {"name": "Boltzmann equation at a constant relaxation time, on HSE06's bands with spin–orbit coupling", "program": "The DFT code and BoltzTraP2 26.3.1", "known_error": "In our only tests with gaps over 1 eV in r²SCAN, on three oxides and TiCoSb, whose gaps reach 2.2 eV, it fell short of all 14 measured coefficients, typically by a third. Our tests had bands that were fitted to HSE06's levels at fewer k-points."}, "notes": ["Each mass is that of one parabolic band with as many holes and the same conductivity or Seebeck coefficient.", "The values without an axis are for grains of all orientations side by side. In so low a symmetry the axes are the conductivity's principal ones, which are found anew at each doping and temperature.", "While one sign of carrier conducts, the coefficient depends on how the relaxation time changes with energy, and not on its length. The second set of values has scattering in proportion to the density of states, which in doped crystals missed measurements by more, nearly always falling short, and sometimes had the wrong sign.", "Doping only moves the Fermi level in the static crystal's bands, which is crude at 10²¹ per cm³. Phonon drag and polarons are left out, and whether the crystal can be so doped or so heated isn't calculated.", "The remaining notes are on the crystal's structure and ground state.", "The gap of a halide in r²SCAN is typically 25 to 35% too narrow, by our tests."], "caution": "Some of these results are doubtful; see the notes after them.", "structure": {"cell": {"a": 9.325, "b": 6.735, "c": 7.945, "beta": 115.2}, "sites": [["Ca", "4e", 0, 0.4613, 0.25], ["In", "4a", 0, 0, 0], ["F", "4e", 0, 0.1044, 0.25], ["F", "8f", 0.0122, 0.3052, 0.9661], ["F", "8f", 0.2397, 0.025, 0.6255]], "relaxed_in": "r²SCAN", "starting_structure": "a calculated one, made by putting other elements into a structure from the Materials Project or the Crystallography Open Database and relaxing it with the learned potential PET-OMat"}, "values": {"net_doping_per_cm3": [1e+18, 1e+19, 1e+20, 1e+21], "seebeck_coefficient_microvolt_per_K": {"300 K": [732, 534, 336, 146], "600 K": [804, 606, 408, 212], "900 K": [850, 652, 453, 256]}, "seebeck_coefficient_with_scattering_by_density_of_states_microvolt_per_K": {"300 K": [672, 474, 277, 98], "600 K": [761, 562, 364, 170], "900 K": [810, 612, 413, 216]}, "seebeck_coefficient_by_axis_microvolt_per_K": {"best conducting": {"300 K": [735, 537, 339, 147], "600 K": [800, 601, 403, 206], "900 K": [842, 643, 445, 247]}, "second": {"300 K": [724, 526, 329, 142], "600 K": [809, 611, 413, 219], "900 K": [859, 661, 463, 267]}, "third": {"300 K": [752, 553, 356, 163], "600 K": [828, 630, 432, 237], "900 K": [881, 683, 484, 289]}}, "conductivity_over_relaxation_time_1e18_per_ohm_m_s": {"300 K": [0.0088, 0.088, 0.86, 7.2], "600 K": [0.0048, 0.048, 0.48, 4.3], "900 K": [0.0031, 0.031, 0.3, 2.8]}, "conductivity_over_relaxation_time_by_axis_1e18_per_ohm_m_s": {"best conducting": {"300 K": [0.016, 0.16, 1.6, 14], "600 K": [0.0089, 0.089, 0.88, 7.9], "900 K": [0.0055, 0.055, 0.55, 5.1]}, "second": {"300 K": [0.009, 0.09, 0.88, 7.0], "600 K": [0.0049, 0.049, 0.48, 4.3], "900 K": [0.0032, 0.032, 0.32, 3.0]}, "third": {"300 K": [0.001, 0.01, 0.099, 0.88], "600 K": [0.00065, 0.0065, 0.065, 0.6], "900 K": [0.00047, 0.0047, 0.047, 0.45]}}, "fermi_level_below_the_valence_band_top_eV": {"300 K": [-0.16, -0.1, -0.04, 0.03], "600 K": [-0.39, -0.27, -0.15, -0.03], "900 K": [-0.64, -0.47, -0.29, -0.1]}, "conductivity_mass_in_electron_masses": {"300 K": [3.2, 3.2, 3.3, 3.9], "600 K": [5.9, 5.9, 5.9, 6.6], "900 K": [9.2, 9.2, 9.3, 9.9]}, "seebeck_mass_in_electron_masses": {"300 K": [6.3, 6.3, 6.3, 5.9], "600 K": [5.5, 5.5, 5.5, 5.3], "900 K": [5.3, 5.3, 5.3, 5.1]}, "highest_power_factor_over_relaxation_time_1e10_W_per_m_K2_s": {"300 K": 16, "600 K": 19, "900 K": 19}, "doping_at_that_power_factor_per_cm3": {"300 K": 6e+20, "600 K": 1e+21, "900 K": 1e+21}, "seebeck_coefficient_at_that_power_factor_microvolt_per_K": {"300 K": 183, "600 K": 212, "900 K": 256}, "gap_of_these_bands_eV": 7.37}, "ground_state": {"method": "r²SCAN", "program": "dft", "energy_above_hull_meV_per_atom": 32, "magnetic_order": "none"}, "notes_on_the_results": {"notes": ["HSE06's levels were calculated at every k-point. A rough fit to them, from r²SCAN's bands, served only to choose the first of those k-points.", "The bands have a gap of 7.37 eV, against a gap of 5.95 eV in r²SCAN with spin–orbit coupling.", "Within 0.3 eV of their top, the valence bands have maxima at the zone-boundary point k = (0.5, 0.5, 0) (2 valleys), at Γ (one valley, 0.02 eV lower), at the zone-boundary point k = (0, 0, 0.5) (one valley, 0.10 eV lower), at a point near k = (0.01, 0.32, −0.03) (2 valleys, 0.18 eV lower) and further off at other points. Here k is in the reciprocal axes of the conventional cell. Valleys with a barrier of under 15 meV between them count as one. Where two bands cross, the interpolation can make the crossing look like a valley.", "The sums count the calculated bands' states within 1.2 eV of the band edges, with BoltzTraP2's limit on the Fermi function's argument (fd._FD_XMAX) set to 60. For the second set, our script finds the mean squared velocity at each energy in bins of 0.005 meV, on up to eight randomly shifted k-meshes.", "BoltzTraP2 interpolated the bands from 203 k-points that symmetry leaves distinct, and misses further points near the edges by about 1 meV. As a check, the sums were repeated with those further points in the interpolation, with other random shifts. That changes the given tables of Seebeck coefficients and conductivities by 1% or less, with a coefficient's size taken as at least 86 μV/K and at most 500.", "The highest power factor is sought among the dopings of 10¹⁷ to 10²¹ per cm³ that give the coefficient the carriers' own sign, and leave the Fermi level within 0.5 eV of the gap. At 600 and 900 K it is still rising at one of those limits."]}, "run_times": {"this_property": ["r²SCAN+SOC single point with band energies, 5 runs (14 atoms, 48 k-points): from 9 s (bands at 5 k-points) to 32 s (bands at 62 k-points) on 16 vCPUs (AMD EPYC), summing to 1.7 min.", "Gaussian-process model of a hybrid's correction to the bands, 4 runs: 1 to 2 s each on 4 vCPUs (AMD EPYC), summing to 7 s.", "HSE06+SOC single point with band energies, 3 runs (14 atoms, 18 k-points, light settings): from 73 s (bands at 12 k-points) to 2.4 min (bands at 18 k-points) on 16 vCPUs (AMD EPYC), summing to 5.0 min.", "HSE06+SOC single point with band energies, 3 runs (14 atoms, 18 k-points, light settings): from 7.9 min (bands at 45 k-points) to 9.8 min (bands at 95 k-points) on 16 vCPUs (Intel Xeon), summing to 27 min.", "BoltzTraP2, band interpolation and Boltzmann transport, 2 runs (14 atoms, 18 bands): 46 s (235 irreducible k-points) and 62 s (203 irreducible k-points) on 4 vCPUs (AMD EPYC).", "BoltzTraP2, band interpolation and search for valleys (14 atoms, 18 bands, 203 irreducible k-points): 6 s on 4 vCPUs (AMD EPYC).", "Together these used 9.1 vCPU-hours."]}}